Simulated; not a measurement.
{"formula": "Ce2Ru2In3", "space_group": "Pnma", "property": "Mössbauer parameters", "of": {"nucleus": "99Ru"}, "method": {"name": "r²SCAN", "program": "dft", "known_error": "In our tests its isomer shifts missed 11 measured ones by 0.06 mm/s on average, of a range of 1.9."}, "notes": ["The parameters are for atoms at rest. Velocities are for the γ ray of 89.4 keV. The coupling is eQVzz, for the excited level's tabulated quadrupole moment Q of +231 mb (Stone, IAEA, INDC(NDS)-0833, 2021). A site's number counts its element's sites in the structure's order.", "The hyperfine field rests on the calculated magnetic order, leaves out its orbital and dipolar parts, which can be as large, and isn't given as a value. In our tests on two oxides, with parallel spins, it was 0.9 and 2.9 times the measured one.", "The isomer shift is against Ru metal, from the density at the nucleus by a straight line that is fitted to the measured shifts of 11 sites. Four of those are complex ions, which we calculated in salts of our own choice. We haven't compared this nucleus's calculated couplings with measured ones.", "Spin–orbit coupling is left out, which can move the gradients at and beside Ce and In. In our tests it moved some heavy elements' by next to nothing, and Bi's in Bi₂Se₃ by over half.", "The gradients are those of the magnetic state, whose order, uneven filling of the orbitals or slight distortion can give a site a gradient or an asymmetry that the structure's symmetry forbids.", "The remaining notes are on the crystal's structure and ground state.", "r²SCAN leaves the 4f electron of trivalent Ce at the Fermi level, which can make an insulator a metal. A partly filled 4f shell has several states in r²SCAN, and a calculation can end in one that is up to 0.1 eV per atom above the lowest.", "r²SCAN can give a metal moments that are too large, or that the real one lacks, and can choose the wrong order."], "caution": "The crystal's structure or ground state is in some doubt; see the notes after the results.", "values": {"sites": {"Ru1": {"isomer_shift_mm_per_s": -0.55, "quadrupole_coupling_mm_per_s": 1.27, "Vzz_1e21_V_per_m2": 16.4, "asymmetry": 0.13, "Vzz_axis": "along a (towards a neighbouring Ce)", "contact_hyperfine_field_T": null}, "Ru2": {"isomer_shift_mm_per_s": -0.54, "quadrupole_coupling_mm_per_s": 1.15, "Vzz_1e21_V_per_m2": 14.9, "asymmetry": 0.35, "Vzz_axis": "towards a neighbouring Ce", "contact_hyperfine_field_T": null}}, "mean_isomer_shift_mm_per_s": -0.55}, "structure": {"cell": {"a": 17.642, "b": 4.73, "c": 7.52}, "sites": [["Ce", "4c", 0.075, 0.25, 0.0594], ["Ce", "4c", 0.1484, 0.25, 0.5631], ["Ru", "4c", 0.2056, 0.25, 0.0686], ["Ru", "4c", 0.4727, 0.25, 0.2609], ["In", "4c", 0.3054, 0.25, 0.7746], ["In", "4c", 0.317, 0.25, 0.3595], ["In", "4c", 0.4681, 0.25, 0.8777]], "relaxed_in": "r²SCAN", "starting_structure": "a calculated one from the Materials Project"}, "ground_state": {"method": "r²SCAN", "program": "dft", "energy_above_hull_meV_per_atom": 11, "magnetic_order": "antiferromagnetic", "kind_of_order_is_decided_in_this_method": false}, "notes_on_the_results": {"notes": ["At Ru1 the calculation gives a contact hyperfine field of size 0.1 T.", "At Ru2 the calculation gives a contact hyperfine field of size 0.6 T.", "By Löwdin's projections, Ru1's d orbitals hold 7.50 electrons, and dxy + dx²−y² − (dxz + dyz)/2 − dz² is +0.15, with z along the axis of Vzz; Ru2's d orbitals hold 7.47 electrons, and dxy + dx²−y² − (dxz + dyz)/2 − dz² is +0.19, with z along the axis of Vzz. These counts move charge from anions to cations, so they compare only between sites with like neighbours, and to about 0.03 electron. A positive imbalance makes Vzz more positive, but uneven p orbitals, which aren't counted, often outweigh it.", "The remaining notes are on the crystal's structure and ground state.", "The magnetic order is undecided, since the lowest states are too close to rank with confidence."]}, "run_times": {"this_property": ["r²SCAN single point with electric field gradients, 2 runs (56 atoms, spin-polarised): 18 min (80 k-points) and 22 min (48 k-points) on 32 vCPUs (AMD EPYC).", "r²SCAN single point with electric field gradients, with its SCF unconverged (56 atoms, 48 k-points, spin-polarised): 25 min on 16 vCPUs (AMD EPYC).", "r²SCAN single point (56 atoms, 80 k-points, spin-polarised): 80 min on 16 vCPUs (AMD EPYC).", "Together these used 50 vCPU-hours."]}}